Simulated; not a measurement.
{"formula": "C14H15BrO", "space_group": "P2_1", "property": "band gap under pressure", "method": {"name": "r²SCAN+rVV10, from cells of slightly less and more volume with the shape and atoms relaxed, at 0 K", "program": "dft", "known_error": "In our tests of r²SCAN on nine mostly stiff crystals without moments, the gap's dE/d ln V was on average 1.0 eV from the measured one and its dE/dP 7 meV per GPa, though a soft crystal's error per GPa can be many times that."}, "notes": ["Its molecules, chains or layers are only weakly bound to one another, so the modulus, and any slope per GPa, is rough.", "The remaining notes are on the crystal's structure and ground state.", "In a crystal of molecules, the gap in r²SCAN+rVV10 was typically 35 to 45% narrower than by G₀W₀ in our tests."], "caution": "Some of these results are doubtful; see the notes after them.", "structure": {"cell": {"a": 6.111, "b": 7.554, "c": 12.719, "beta": 98.12}, "sites": [["C", "2a", 0.0012, 0, 0.3976], ["C", "2a", 0.0534, 0.0098, 0.5076], ["C", "2a", 0.1006, 0.918, 0.2143], ["C", "2a", 0.1404, 0.254, 0.1865], ["C", "2a", 0.1494, 0.423, 0.8255], ["C", "2a", 0.1491, 0.9282, 0.335], ["C", "2a", 0.1862, 0.7434, 0.1796], ["C", "2a", 0.2255, 0.0704, 0.1658], ["C", "2a", 0.2252, 0.0413, 0.0471], ["C", "2a", 0.2556, 0.945, 0.5556], ["C", "2a", 0.2918, 0.7207, 0.0949], ["C", "2a", 0.3193, 0.866, 0.0221], ["C", "2a", 0.3531, 0.8672, 0.3861], ["C", "2a", 0.4074, 0.8736, 0.4958], ["H", "2a", 0.063, 0.5671, 0.4452], ["H", "2a", 0.0297, 0.7727, 0.8512], ["H", "2a", 0.0561, 0.0471, 0.0046], ["H", "2a", 0.1579, 0.5503, 0.6385], ["H", "2a", 0.1462, 0.2801, 0.2713], ["H", "2a", 0.1555, 0.6289, 0.2274], ["H", "2a", 0.1806, 0.4065, 0.9115], ["H", "2a", 0.2225, 0.5487, 0.8066], ["H", "2a", 0.2338, 0.3155, 0.7901], ["H", "2a", 0.2444, 0.3516, 0.1543], ["H", "2a", 0.3188, 0.1456, 0.0143], ["H", "2a", 0.3539, 0.5917, 0.0753], ["H", "2a", 0.3979, 0.062, 0.2039], ["H", "2a", 0.4719, 0.8109, 0.3395], ["H", "2a", 0.4354, 0.3225, 0.4661], ["O", "2a", 0.4073, 0.8431, 0.9419], ["Br", "2a", 0.3245, 0.9482, 0.706]], "relaxed_in": "r²SCAN+rVV10", "starting_structure": "a measured one from the Crystallography Open Database"}, "values": {"gap_slope_with_pressure_meV_per_GPa": -5.7, "gap_slope_with_log_volume_eV": 0.07, "least_direct_gap_slope_with_log_volume_eV": -0.12, "hydrostatic_bulk_modulus_GPa": 12.1}, "ground_state": {"method": "r²SCAN+rVV10", "program": "dft", "energy_above_hull_meV_per_atom": 161, "band_gap_eV": 3.18, "magnetic_order": "none"}, "notes_on_the_results": {"notes": ["With 2% less and more volume (steps of 0.02 in ln V), and the shape and atoms relaxed, the pressure changes by +0.26 and −0.22 GPa, which is a bulk modulus of 12.1 GPa. Each 1% of volume changes a by 0.53%, b by 0.38% and c by 0.12%, and the angles too.", "The r²SCAN+rVV10 gap changes by −1 meV when squeezed and by +2 meV when stretched, so dE/d ln V is 0.07 eV and dE/dP is −5.7 meV per GPa.", "The least direct gap changes by +3 meV when squeezed and by −2 meV when stretched, so its dE/d ln V is −0.12 eV and its dE/dP is 9.5 meV per GPa.", "A slope of under 1 eV in the volume is within the method's error, so even its sign is unsure.", "The remaining notes are on the crystal's structure and ground state.", "Its volume ends 5% smaller than in the measured structure from which it began. The calculation leaves out thermal and zero-point expansion."]}, "run_times": {"this_property": ["r²SCAN+rVV10 relaxation in a fixed cell, 9 runs (62 atoms, 72 k-points): from 52 s (1 step) to 3.1 min (11 steps) on 16 vCPUs (Intel Xeon), summing to 17 min.", "r²SCAN+rVV10 single point with band energies, 3 runs (62 atoms, 16 k-points, bands at 38 k-points): 17 to 28 s each on 16 vCPUs (Intel Xeon), summing to 68 s.", "Together these used 4.8 vCPU-hours."]}}